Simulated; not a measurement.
{"formula": "Ba3Zn5In2O11", "space_group": "F-43m", "property": "effective masses", "method": {"name": "r²SCAN without spin–orbit coupling or phonons, as the bare bands' conductivity masses, averaged over each edge's carriers at 300 K", "program": "The DFT code and BoltzTraP2 26.3.1", "known_error": "We have no test on bands as narrow as its holes', whose masses depend strongly on the functional, and whose real carriers often hop as small polarons, while in our tests the electrons' masses of 12 semiconductors were 8% off HSE06's."}, "notes": ["The distance to the next band is the least at one k-point, among the states within 0.1 eV of the edge.", "The remaining notes are on the crystal's structure and ground state.", "The gap of an oxide of Zn, Cd, In or tetravalent Sn in r²SCAN is often half the real one."], "structure": {"cell": {"a": 13.357}, "sites": [["Ba", "24f", 0.2061, 0, 0], ["Zn", "16e", 0.4169, 0.4169, 0.4169], ["Zn", "24g", 0.0818, 0.25, 0.25], ["In", "16e", 0.6651, 0.6651, 0.6651], ["O", "4a", 0, 0, 0], ["O", "4b", 0.5, 0.5, 0.5], ["O", "16e", 0.1584, 0.1584, 0.1584], ["O", "16e", 0.8315, 0.8315, 0.8315], ["O", "48h", 0.1656, 0.1656, 0.5024]], "relaxed_in": "r²SCAN", "starting_structure": "a measured one from the Crystallography Open Database"}, "values": {"electron_mass_mₑ": 0.29, "electron_density_of_states_mass_mₑ": 0.28, "effective_density_of_conduction_states_at_300_K_per_cm3": 3.8e+18, "conduction_bottom_at": "Γ", "distance_to_the_next_conduction_band_eV": 2.12, "hole_mass_mₑ": 4.3, "hole_density_of_states_mass_mₑ": 12, "effective_density_of_valence_states_at_300_K_per_cm3": 1.1e+21, "valence_top_at": "Γ", "distance_to_the_next_valence_band_eV": 0.0}, "ground_state": {"method": "r²SCAN", "program": "dft", "energy_above_hull_meV_per_atom": 0, "magnetic_order": "none"}, "notes_on_the_results": {"notes": ["Three bands meet at the valence top."]}, "run_times": {"this_property": ["r²SCAN single point with band energies, 6 runs (42 atoms, 16 k-points): from 14 s (bands at 10 k-points) to 3.9 min (bands at 320 k-points) on 16 vCPUs (AMD EPYC), summing to 9.8 min.", "r²SCAN single point with band energies (42 atoms, 16 k-points, bands at 1 k-point): 17 s on 4 vCPUs (AMD EPYC).", "BoltzTraP2, band interpolation and Boltzmann transport (42 atoms, 9 bands, 168 irreducible k-points): 5 s on 4 vCPUs (AMD EPYC).", "Together these used 2.6 vCPU-hours."]}}